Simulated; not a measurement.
{"formula": "Sn(AsO4)F", "space_group": "Pnma", "property": "Seebeck coefficient against doping and temperature", "of": {"carriers": "electrons"}, "method": {"name": "Boltzmann equation at a constant relaxation time, on HSE06's bands with spin–orbit coupling, as our own script fitted them to its levels and r²SCAN's", "program": "The DFT code and BoltzTraP2 26.3.1", "known_error": "In our only tests with gaps over 1 eV in r²SCAN, on three oxides and TiCoSb, whose gaps reach 2.2 eV, it fell short of all 14 measured coefficients, typically by a third."}, "notes": ["BoltzTraP2 interpolated the bands from 85 k-points that symmetry leaves distinct, and misses further points near the edges by about 2 meV.", "Each mass is that of one parabolic band with as many electrons and the same conductivity or Seebeck coefficient.", "The values without an axis are for grains of all orientations side by side.", "While one sign of carrier conducts, the coefficient depends on how the relaxation time changes with energy, and not on its length. The second set of values has scattering in proportion to the density of states, which in doped crystals missed measurements by more, nearly always falling short, and sometimes had the wrong sign.", "The highest power factor is sought among the dopings of 10¹⁷ to 10²¹ per cm³ that give the coefficient the carriers' own sign, and leave the Fermi level within 0.5 eV of the gap.", "Doping only moves the Fermi level in the static crystal's bands, which is crude at 10²¹ per cm³. Phonon drag and polarons are left out, and whether the crystal can be so doped or so heated isn't calculated.", "The remaining notes are on the crystal's structure and ground state.", "The gap in r²SCAN is typically 20 to 30% too narrow, by our tests."], "caution": "Some of these results are doubtful; see the notes after them.", "values": {"net_doping_per_cm3": [1e+18, 1e+19, 1e+20, 1e+21], "seebeck_coefficient_microvolt_per_K": {"300 K": [-369, -182, -53, null], "600 K": [-459, -265, -100, null], "900 K": [-512, -316, -139, null]}, "seebeck_coefficient_with_scattering_by_density_of_states_microvolt_per_K": {"300 K": [-320, -141, -33, null], "600 K": [-410, -219, -67, null], "900 K": [-462, -268, -98, null]}, "seebeck_coefficient_by_axis_microvolt_per_K": {"a": {"300 K": [-369, -182, -53, null], "600 K": [-459, -265, -100, null], "900 K": [-512, -316, -139, null]}, "b": {"300 K": [-370, -182, -54, null], "600 K": [-460, -266, -102, null], "900 K": [-514, -318, -140, null]}, "c": {"300 K": [-368, -181, -52, null], "600 K": [-458, -263, -99, null], "900 K": [-510, -314, -137, null]}}, "conductivity_over_relaxation_time_1e18_per_ohm_m_s": {"300 K": [0.074, 0.74, 7.0, null], "600 K": [0.072, 0.72, 6.9, null], "900 K": [0.07, 0.7, 6.8, null]}, "conductivity_over_relaxation_time_by_axis_1e18_per_ohm_m_s": {"a": {"300 K": [0.064, 0.64, 6.1, null], "600 K": [0.063, 0.62, 6.0, null], "900 K": [0.061, 0.61, 5.8, null]}, "b": {"300 K": [0.092, 0.92, 8.8, null], "600 K": [0.09, 0.9, 8.7, null], "900 K": [0.088, 0.88, 8.6, null]}, "c": {"300 K": [0.066, 0.66, 6.1, null], "600 K": [0.064, 0.64, 6.0, null], "900 K": [0.062, 0.62, 5.9, null]}}, "fermi_level_above_the_conduction_band_bottom_eV": {"300 K": [-0.04, 0.03, 0.2, null], "600 K": [-0.15, -0.02, 0.19, null], "900 K": [-0.27, -0.08, 0.17, null]}, "conductivity_mass_in_electron_masses": {"300 K": [0.38, 0.38, 0.4, null], "600 K": [0.39, 0.39, 0.41, null], "900 K": [0.4, 0.4, 0.42, null]}, "seebeck_mass_in_electron_masses": {"300 K": [0.38, 0.38, 0.39, null], "600 K": [0.38, 0.38, 0.39, null], "900 K": [0.39, 0.39, 0.39, null]}, "highest_power_factor_over_relaxation_time_1e10_W_per_m_K2_s": {"300 K": 2.6, "600 K": 7.2, "900 K": 13}, "doping_at_that_power_factor_per_cm3": {"300 K": 2e+19, "600 K": 6e+19, "900 K": 1e+20}, "seebeck_coefficient_at_that_power_factor_microvolt_per_K": {"300 K": -131, "600 K": -135, "900 K": -134}, "gap_of_these_bands_eV": 4.16}, "structure": {"cell": {"a": 7.867, "b": 6.596, "c": 7.503}, "sites": [["Sn", "4c", 0.1234, 0.25, 0.2479], ["As", "4c", 0.3732, 0.25, 0.8711], ["O", "4c", 0.0532, 0.25, 0.5062], ["O", "4c", 0.1934, 0.25, 0.9911], ["O", "8d", 0.1262, 0.5519, 0.2312], ["F", "4c", 0.3732, 0.25, 0.3324]], "relaxed_in": "r²SCAN", "starting_structure": "a guess, made by putting other elements into another crystal's structure, and relaxing or resizing it with learned potentials"}, "ground_state": {"method": "r²SCAN", "program": "dft", "energy_above_hull_meV_per_atom": 0, "magnetic_order": "none"}, "notes_on_the_results": {"notes": ["The bands are r²SCAN's, corrected by a fit to HSE06's own levels at 38 k-points. Near the edges the fit misses a point that is left out of it by about 4 meV, on average.", "The bands have a gap of 4.16 eV, against a gap of 3.01 eV in r²SCAN with spin–orbit coupling.", "Within 0.3 eV of their bottom, the conduction bands have minima at Γ (one valley).", "A null Seebeck coefficient at one doping is where the Fermi level would lie over 0.5 eV beyond the gap, which wasn't calculated."]}, "run_times": {"this_property": ["r²SCAN+SOC single point with band energies, 4 runs (28 atoms, 36 k-points): from 31 s (bands at 8 k-points) to 52 s (bands at 30 k-points) on 16 vCPUs, summing to 2.8 min.", "Gaussian-process model of a hybrid's correction to the bands, 3 runs: 1 to 2 s each on 4 vCPUs (Intel Xeon), summing to 4 s.", "HSE06+SOC single point with band energies, 5 runs (28 atoms, 3×3×3 k-mesh, bands at 6 k-points, light settings): 4.9 to 6.5 min each on 16 vCPUs (Intel Xeon), summing to 29 min.", "BoltzTraP2, band interpolation and Boltzmann transport (28 atoms, 20 bands, 85 irreducible k-points): 4 s on 4 vCPUs (Intel Xeon).", "BoltzTraP2, band interpolation and search for valleys (28 atoms, 20 bands, 85 irreducible k-points): 2 s on 4 vCPUs (Intel Xeon).", "Together these used 8.5 vCPU-hours."]}}